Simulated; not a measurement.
{"fragment": "cyclo[CCHCHCHCH]", "formula": "C5H4", "covered_by": "CH3*, 6 in the cell, or 5.2 a nm²", "face": "NiSi₂(111)", "about": "Part of a network of reactions for the thermal atomic layer deposition of NiSi2 on itself. The slab was cut from the crystal at rev-vdW-DF2's lattice (a = 5.437 Å), and is 10.9 Å thick, with its lowest 50% of atoms held and Si outermost. In rev-vdW-DF2 it had the lowest surface energy of 18 endings of 9 low-index faces that aren't polar, each in its smallest cell, at chemical potentials midway between those of the film's equilibria with its two neighbouring solids. In rev-vdW-DF2's tests of this slab with Cl, CO and an adatom, a finer k-mesh than the energies' moved an energy of adsorption by up to 0.02 eV (2.5%), a wider cell (where the site was the same) by 0.009 eV (1.1%), and more held layers by 0.01 eV (1.2%), where the percentages are of those energies' mean size.", "method": "Plane-wave PAW DFT in our DFT code. rev-vdW-DF2 made the structures and vibrations, from starts that learned potentials proposed, and r²SCAN+rVV10, optB88-vdW and RPBE are single points on those structures. optB88-vdW is close kin to rev-vdW-DF2, so their agreement shows little. RPBE has no dispersion, so it binds large fragments too weakly, to the slab and to each other. A star marks what is adsorbed. Energies are electronic, with no zero-point energy unless they say so. PET-MAD ran with D3 dispersion. The slab is Ni36Si72, with its lowest 54 atoms held, in a cell of 1.15 nm² by 27.5 Å, with a dipole correction. Its k-mesh is 2×2 shifted for structures and 3×3 shifted for energies, which are extrapolated from a Gaussian smearing of 0.2 eV. Each energy had a search for lower electronic states. rev-vdW-DF2's also tested for a magnet, and the other methods have spin only where it found one. In a bond or a structure the slab's atoms are marked (s) and the layer's (l), and z is from the slab's highest atom under the layer alone. Atoms count as bonded within 1.22 times the sum of their covalent radii plus 0.1 Å, and hollows of different stacking aren't told apart. Wavenumbers are with the slab held still, so by the reduced mass the stretch of a bond to one of its atoms is too low, by up to about half where that atom is much the lighter. The layer is held still too, so the stretch of a heavy atom's bond to one of its light atoms can be several times too low. The layer's copies are spectators, and whatever the equation names is added to them. Every structure has that same count, which stay whole on the slab but are arranged anew, and its energy is taken against the layer alone, as its own search arranged it, which needn't be the lowest way. What is added can squeeze the spectators into the rest of a small cell, which can cost more than on a wide face at this coverage. Only a metal atom that is added, bare or in a complex, may bond to spectators, and not if one of its ligands is their like. Any other bond to one counts as another species, and so as another step. Whether such a layer would form, or last at a process's temperature, isn't tested here.", "the_layer_alone_in_rev-vdW-DF2": {"copies_by_their_bonds": {"C to 1 Si": 6}}, "known_errors": ["Against 9 binding energies of H, O and small molecules on Ru, Rh and Ir, derived from measurements, the mean absolute error was 0.33 eV (29% of the mean size) in rev-vdW-DF2, 0.49 (43%) in r²SCAN+rVV10, 0.33 (29%) in optB88-vdW and 0.29 (25%) in RPBE. In rev-vdW-DF2, all of them were too strong. RPBE's error is mostly that of NH₃ and two alkanes, which it binds too weakly or not at all. In rev-vdW-DF2, 7 differences between them of over 0.2 eV (0.61 on average) were 25% off, and 100% had the right sign. So rev-vdW-DF2 missed our pass mark (0.2 eV and 25%, with differences under 50% off and 85% right in sign). Trends between faces are barely tested. No measured case had a halogen, a precursor or a large ligand, or was on Mo or a compound.", "That check is of clean faces. Among spectators only two values were checked, water's binding among O on Ru and CO's barrier to burning among O on Rh (with 0.44 of a layer, against the measured 0.5), and the mean absolute error was 0.18 eV (20% of the mean size) in rev-vdW-DF2, 0.33 (37%) in r²SCAN+rVV10, 0.18 (21%) in optB88-vdW and 0.27 (30%) in RPBE. These are too few for a pass.", "A lower arrangement may exist. A fragment that is no step's reactant has seldom had such a start.", "Of 161 random states and tops on covered faces, a search twice as long from another seed found one lower by over 0.1 eV for 29 (18%), by 1.12 eV at most, and only a higher one for 25. It found one for 1 of the 2 that had none.", "In 14 random cases with no spin in the narrower cells, VASP's r²SCAN+rVV10 gave the saddles' heights over their two ends within 0.008 eV of this program's on average (1.0% of their mean size), and 0.04 eV at worst."], "search": "The learned potential PET-MAD relaxed 65 starts, and then 32 changes to the lowest. Some were set aside, as a spectator broke up (8 starts); a spectator rose out of contact with the slab (1 start). Another learned potential relaxed the lowest again. DFT relaxed 3 of the proposed structures.", "reaction": "5 CH4(g) → cyclo[CCHCHCHCH]* + 8 H2(g)", "its_energy_eV": {"covered": {"rev-vdW-DF2": 6.08, "r²SCAN+rVV10": 6.68, "optB88-vdW": 6.06, "RPBE": 7.83, "range": "1.77 eV, 27% of their mean size (0.62 eV without RPBE)", "signs": "agree"}, "clean": {"rev-vdW-DF2": 5.55, "r²SCAN+rVV10": 6.2, "optB88-vdW": 5.52, "RPBE": 6.99}}, "rise_from_the_clean_face_eV": {"rev-vdW-DF2": 0.53, "r²SCAN+rVV10": 0.47, "optB88-vdW": 0.54, "RPBE": 0.85, "range": "0.38 eV, 64% of their mean size (0.07 eV without RPBE)", "signs": "agree"}, "in_rev-vdW-DF2": {"bonded": "C to 1 Ni and 1 Si; C to 1 Si (×2)", "bonded_on_the_clean_face": "C to 1 Ni and 1 Si; C to 1 Si (×2)", "bonds_to_the_slab_Å": {"C1–Si(s)": [1.92], "C1–Ni(s)": [2.07], "C2–Si(s)": [2.09], "C8–Si(s)": [2.08]}, "own_bonds_Å": {"C1–C2": 1.5, "C2–H3": 1.09, "C2–C4": 1.47, "C4–H5": 1.09, "C4–C6": 1.36, "C6–H7": 1.09, "C1–C8": 1.5, "C6–C8": 1.47, "C8–H9": 1.09}, "bader_charge_e": -1.48, "bader_charges_e": {"C1": -0.75, "C2": -0.4, "H3": 0.05, "C4": -0.04, "H5": 0.03, "C6": -0.04, "H7": 0.03, "C8": -0.41, "H9": 0.05}, "work_function_eV": {"the_layer_alone": 4.17, "with_it": 3.81}, "wavenumbers_cm-1": "135 144 222 253 274 315 588 593 726 755 791 859 885 903 942 994 1022 1087 1087 1201 1245 1331 1519 3046 3048 3087 3107", "to_the_nearest_spectators_Å": ["H3–H(l) 2.06", "H9–H(l) 2.07", "C6–H(l) 2.51"], "structure_Å": "C1 0.00 0.00 1.07; C2 1.19 -0.70 1.66; H3 1.08 -1.76 1.90; C4 1.69 0.19 2.72; H5 2.51 -0.07 3.39; C6 1.01 1.36 2.72; H7 1.19 2.21 3.39; C8 0.00 1.38 1.65; H9 -0.97 1.83 1.89; Ni(s) 0.48 0.27 -0.93; Si(s) -1.42 -0.83 0.09; Si(s) 2.40 -0.86 -0.03; Si(s) 0.46 2.50 -0.04; H(l) 1.46 -3.74 2.29; H(l) -2.98 1.55 2.30; H(l) 3.32 2.22 2.24"}, "run_times": ["a search for a fragment's layers with the learned potential PET-MAD (180 atoms): 7,710 s on 16 vCPUs (AMD EPYC).", "anneals by molecular dynamics, and relaxations with a learned potential, and not DFT (132 atoms): 97 s on one shared H100.", "relaxations with a learned potential, and not DFT, 2 runs (132 to 141 atoms): 1 s each on one shared H100.", "rev-vdW-DF2 relaxation of a slab in our DFT code, 6 runs (132 to 141 atoms): 83 to 213 s each on 16 vCPUs (AMD EPYC, Intel Xeon).", "rev-vdW-DF2 single point on a slab in our DFT code, with a search for lower electronic states, 3 runs (132 to 141 atoms): 97 to 576 s each on 16 vCPUs (AMD EPYC, Intel Xeon).", "a search for a fragment's poses with the learned potential PET-MAD (117 atoms): 951 s on 16 vCPUs (AMD EPYC).", "a search for a fragment's poses among spectators with the learned potential PET-MAD (141 atoms): 526 s on 16 vCPUs (Intel Xeon).", "r²SCAN+rVV10 single point on a slab in our DFT code, with a search for lower electronic states, 2 runs (132 to 141 atoms): 200 to 321 s each on 16 vCPUs (AMD EPYC, Intel Xeon).", "optB88-vdW single point on a slab in our DFT code, with a search for lower electronic states, 2 runs (132 to 141 atoms): 85 to 253 s each on 16 vCPUs (AMD EPYC, Intel Xeon).", "RPBE single point on a slab in our DFT code, with a search for lower electronic states, 2 runs (132 to 141 atoms): 57 to 65 s each on 16 vCPUs (AMD EPYC).", "rev-vdW-DF2 force constants of an adsorbate by finite differences in our DFT code, 2 runs (141 atoms): 447 to 568 s each on 16 vCPUs (AMD EPYC)."]}